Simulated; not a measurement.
{"material": "amorphous SiO₂/largely crystalline HfO₂ with an oxide layer of 50% La and 50% Zr, at 3.6×10¹⁴ cations/cm²", "family": "thinner and thicker dipole layers between amorphous silica and largely crystalline hafnia", "design": {"dopant": "La", "codopant": "Zr", "share": 50, "cations": 4}, "added_cations_1e14_per_cm2": {"La": 1.81, "Zr": 1.81}, "method": "Learned potentials made this structure. NEP89 quenched the two films, and PET-MAD relaxed them, and then, with every mass set to 25 u, melted the middle of the stack at 5000 K, held it at 3200 K for 4.5 ps, cooled it to 1400 K in 9 ps and then to 100 K, and relaxed it. r²SCAN at 500 eV (PAW, Γ point, dipole correction) then relaxed it for up to 12 steps, towards 0.12 eV/Å. Atoms tagged 0 stayed where the potentials put them, and those tagged 2 moved as one body. The undoped stacks' and crystalline oxides' values were calculated beforehand in the DFT code, with the same PAW files. A threshold shift is the vacuum step of a blank, which is the same stack with a layer of HfO₂, less this stack's. The blank's layer has as many cations as this one. What HSE06 adds to the blank is taken from a blank with eight. No cell was tested for whether bonds still join the silica to the hafnia.", "check_against_measurements": "At this dose the method failed its check. With La, Al and Y, mean shifts from the blank were 0.165 V off, where predicting no shift gives 0.166, though the three came out in the measured order. From the stack with no layer, which wasn't the check's zero, they were 0.05 V off. The measured values were interpolated or scaled from other doses, and the other elements and quantities are unchecked at this one. Measured with La alone, in other stacks: −55 mV for each 10¹⁴/cm² (Suarez-Segovia et al., IEEE Electron Device Letters), and −0.35 V from a cap of unknown dose (Sato et al., VLSI Symposium 2008). No measured shift was compared for Zr.", "limits": "There is no silicon channel, gate metal or fixed charge, and the layer was put at the interface by hand. The potentials have no explicit long-range electrostatics. PET-MAD's energies favour large dipoles more than r²SCAN's do, so it probably exaggerates differences between layers. The slab's free faces can set its gap. The melt's height is fixed by an assumed volume for each oxide, which the added thickness mostly repeats.", "note": "This is one small glass. Its step scatters from glass to glass by 0.6 to 1.2 V, depending on the layer, so only the mean of many is a prediction. A state's shares are as the DFT code divides it among the atoms, and another division would give other shares.", "zero_of_the_shifts": "The blank only adds HfO₂ to HfO₂, which should shift nothing, yet its vacuum step lies 0.21 ± 0.05 V from that of the stack with no layer, for an unknown cause. So the zero of these shifts is unsure by about that much, and those from the blank were mostly more negative than the measured ones.", "threshold_shift_of_all_cells_V": {"mean": -0.257, "standard_error": 0.071, "cells": 127, "mean_from_the_stack_with_no_layer": -0.046}, "r2SCAN": {"vacuum_step_hafnia_less_silica_eV": -1.305, "slab_gap_eV": 4.396, "highest_filled_state_shares": {"Si": 0.0, "O": 0.95, "Hf": 0.04, "Zr": 0.01, "La": 0.0}, "lowest_empty_state_shares": {"Si": 0.01, "O": 0.27, "Hf": 0.17, "Zr": 0.02, "La": 0.54}, "threshold_shift_V": -0.502, "largest_force_left_eV_per_angstrom": 0.079, "dopants": {"La": {"effective_coordination_number": 4.64, "oxygen_bond_angstrom": 2.409, "share_of_its_oxygens_on_Si": 0.69, "share_of_its_oxygens_on_Hf": 0.54}, "Zr": {"effective_coordination_number": 5.12, "oxygen_bond_angstrom": 2.059, "share_of_its_oxygens_on_Si": 0.27, "share_of_its_oxygens_on_Hf": 0.82}}, "Si_O_Si_bridges": 42, "oxygens_on_one_Si": 12, "O_O_bonds": 0}, "structure_from_the_learned_potentials": {"cell_angstrom": [10.5, 10.5, 28.0], "elements": "Si O O Si O O Si O O O O O O O O O O O Si Si O Si O O O O Si Si O O Si O O Si Si O Si O Si Si O O O O Si Si O O O O O O O Si Si O O O Si Si Si O O Si O O O Si O O O Si O Hf Hf O Hf O O O Hf O O Hf O O O O O O Hf Hf Hf O O O O Hf O Hf Hf O O Hf Hf O O Hf O Hf Hf O Hf O Hf O Hf O O O O O Hf O O Hf O O O Hf O O O O O O O O O O O Hf O Hf Zr O O La O La Zr O O O O", "tags": "11011001011100100110111101100100010001010000011110010010001101101000101011122212211221222112121122221112122112222112111122112212112121122122111211111111111", "positions_angstrom": [[5.338, 9.768, 10.994], [3.706, 6.606, 9.929], [6.627, 9.704, 5.466], [1.895, 10.35, 14.093], [2.235, 0.492, 18.463], [6.718, 4.893, 7.659], [4.509, 2.993, 8.373], [5.891, 2.908, 9.205], [7.6, 8.615, 7.757], [1.673, 0.947, 12.843], [5.77, 5.987, 11.766], [6.976, 7.236, 9.784], [5.556, 5.339, 5.322], [1.045, 4.351, 5.983], [4.082, 10.01, 10.017], [8.348, 3.036, 8.323], [1.243, 9.675, 5.596], [7.43, 4.654, 10.25], [10.106, 5.92, 11.101], [0.204, 8.68, 6.373], [5.028, 8.332, 11.629], [6.878, 0.532, 13.258], [5.671, 0.296, 12.178], [0.316, 5.834, 12.525], [4.457, 6.346, 7.442], [7.916, 1.757, 12.91], [4.368, 6.874, 11.39], [7.862, 9.688, 6.542], [9.864, 2.401, 6.286], [10.248, 4.548, 10.256], [4.021, 10.445, 8.482], [7.293, 3.114, 5.874], [2.915, 6.08, 5.349], [0.483, 3.116, 9.953], [3.371, 5.82, 8.504], [4.822, 3.277, 6.793], [7.117, 3.914, 8.903], [0.896, 9.537, 10.578], [1.555, 5.878, 6.238], [7.165, 6.086, 10.884], [3.652, 4.265, 8.922], [3.831, 10.454, 5.362], [1.917, 5.953, 7.82], [3.85, 1.557, 8.572], [6.113, 4.17, 6.321], [2.02, 2.587, 12.672], [9.013, 9.059, 9.941], [8.551, 6.328, 11.667], [7.808, 9.695, 13.458], [1.891, 1.73, 6.215], [5.171, 9.845, 7.5], [1.684, 3.028, 11.132], [8.015, 0.734, 7.031], [0.844, 2.901, 6.719], [2.898, 7.438, 13.958], [9.223, 9.119, 5.864], [2.683, 10.059, 7.647], [0.941, 3.118, 8.333], [0.092, 8.62, 9.58], [7.555, 8.68, 9.35], [2.395, 0.167, 6.16], [3.28, 6.672, 12.55], [0.353, 9.784, 14.133], [8.362, 2.306, 6.852], [0.1, 7.047, 10.03], [4.749, 7.971, 5.443], [0.517, 7.113, 5.981], [4.431, 6.442, 5.828], [6.638, 9.811, 10.028], [0.293, 8.938, 7.98], [10.052, 1.865, 10.287], [5.069, 9.499, 5.901], [8.711, 4.477, 14.591], [3.74, 0.058, 17.22], [1.414, 3.429, 15.883], [3.709, 9.13, 20.858], [4.826, 7.381, 21.147], [6.191, 0.378, 22.62], [2.566, 8.768, 17.263], [3.707, 5.635, 20.859], [4.824, 0.38, 21.145], [3.586, 2.661, 13.039], [7.598, 2.421, 16.974], [7.49, 9.124, 22.248], [3.709, 2.132, 20.857], [0.192, 7.346, 18.854], [8.959, 5.627, 20.859], [6.235, 2.124, 20.661], [8.634, 0.374, 22.67], [5.616, 3.931, 18.922], [9.092, 9.322, 15.092], [2.241, 9.128, 22.252], [0.952, 5.481, 18.41], [3.385, 3.882, 22.671], [2.824, 9.063, 13.722], [6.11, 3.794, 14.67], [8.634, 3.873, 22.669], [4.824, 3.883, 21.145], [8.639, 7.376, 22.676], [7.486, 2.124, 22.246], [8.948, 0.763, 17.318], [1.091, 3.282, 13.856], [5.131, 9.069, 17.025], [2.238, 2.131, 22.247], [6.428, 5.893, 18.618], [0.942, 3.881, 22.621], [8.96, 9.124, 20.858], [0.917, 9.207, 18.386], [2.733, 6.137, 17.987], [10.078, 7.376, 21.15], [10.074, 3.876, 21.146], [0.989, 9.119, 20.668], [7.489, 5.625, 22.248], [8.93, 0.945, 15.257], [6.64, 9.152, 18.421], [3.39, 7.383, 22.678], [1.053, 2.161, 18.652], [8.923, 7.283, 14.782], [10.218, 0.422, 19.015], [4.965, 0.336, 18.958], [6.237, 9.122, 20.664], [6.197, 7.376, 22.621], [6.108, 2.057, 18.386], [7.653, 7.42, 18.631], [6.192, 3.879, 22.619], [2.238, 5.631, 22.251], [1.551, 6.9, 14.636], [0.985, 2.124, 20.663], [7.81, 9.552, 16.712], [10.294, 5.884, 14.434], [6.236, 5.626, 20.663], [2.091, 3.606, 17.878], [0.987, 5.625, 20.665], [0.153, 2.067, 16.864], [10.308, 3.871, 19.086], [3.384, 0.382, 22.67], [8.958, 2.123, 20.855], [5.048, 7.297, 18.967], [0.947, 7.375, 22.626], [0.943, 0.38, 22.62], [2.7, 0.663, 15.316], [7.857, 2.644, 14.845], [5.84, 6.06, 16.721], [10.074, 0.375, 21.146], [3.988, 7.24, 17.021], [4.761, 1.793, 16.844], [6.165, 1.145, 14.586], [6.6, 6.02, 14.596], [0.43, 5.109, 16.334], [9.915, 0.289, 11.781], [4.517, 2.55, 14.813], [3.278, 3.852, 15.535], [10.312, 9.605, 16.808], [7.501, 0.513, 18.757], [4.176, 7.118, 14.944]]}, "structure_after_r2SCAN": {"cell_angstrom": [10.5, 10.5, 28.0], "elements": "Si O O Si O O Si O O O O O O O O O O O Si Si O Si O O O O Si Si O O Si O O Si Si O Si O Si Si O O O O Si Si O O O O O O O Si Si O O O Si Si Si O O Si O O O Si O O O Si O Hf Hf O Hf O O O Hf O O Hf O O O O O O Hf Hf Hf O O O O Hf O Hf Hf O O Hf Hf O O Hf O Hf Hf O Hf O Hf O Hf O O O O O Hf O O Hf O O O Hf O O O O O O O O O O O Hf O Hf Zr O O La O La Zr O O O O", "tags": "11011001011100100110111101100100010001010000011110010010001101101000101011122212211221222112121122221112122112222112111122112212112121122122111211111111111", "positions_angstrom": [[5.343, 9.782, 10.969], [3.731, 6.641, 9.885], [6.627, 9.704, 5.466], [2.054, 10.467, 13.882], [2.434, 0.665, 18.204], [6.718, 4.893, 7.659], [4.509, 2.993, 8.373], [5.889, 2.917, 9.208], [7.6, 8.615, 7.757], [1.825, 1.034, 12.627], [5.783, 5.99, 11.72], [6.99, 7.241, 9.759], [5.556, 5.339, 5.322], [1.045, 4.351, 5.983], [4.069, 9.994, 10.012], [8.348, 3.036, 8.323], [1.243, 9.675, 5.596], [7.451, 4.657, 10.241], [10.105, 5.943, 11.043], [0.204, 8.68, 6.373], [5.091, 8.334, 11.605], [6.954, 0.623, 13.112], [5.679, 0.332, 12.129], [0.409, 5.965, 12.412], [4.457, 6.346, 7.442], [7.95, 1.854, 12.684], [4.399, 6.896, 11.336], [7.862, 9.688, 6.542], [9.864, 2.401, 6.286], [10.215, 4.55, 10.251], [4.021, 10.445, 8.482], [7.293, 3.114, 5.874], [2.915, 6.08, 5.349], [0.495, 3.153, 9.919], [3.371, 5.82, 8.504], [4.822, 3.277, 6.793], [7.117, 3.914, 8.903], [0.926, 9.465, 10.57], [1.555, 5.878, 6.238], [7.181, 6.092, 10.847], [3.652, 4.265, 8.922], [3.831, 10.454, 5.362], [1.917, 5.953, 7.82], [3.85, 1.557, 8.572], [6.113, 4.17, 6.321], [2.162, 2.668, 12.48], [9.015, 9.078, 9.931], [8.556, 6.345, 11.654], [7.923, 9.804, 13.273], [1.891, 1.73, 6.215], [5.171, 9.845, 7.5], [1.773, 3.119, 10.971], [8.015, 0.734, 7.031], [0.844, 2.901, 6.719], [2.985, 7.568, 13.809], [9.223, 9.119, 5.864], [2.683, 10.059, 7.647], [0.941, 3.118, 8.333], [0.081, 8.607, 9.56], [7.56, 8.694, 9.344], [2.395, 0.167, 6.16], [3.276, 6.698, 12.451], [0.512, 9.908, 13.964], [8.362, 2.306, 6.852], [0.035, 7.021, 9.909], [4.749, 7.971, 5.443], [0.517, 7.113, 5.981], [4.431, 6.442, 5.828], [6.628, 9.826, 9.987], [0.293, 8.938, 7.98], [10.076, 1.907, 10.258], [5.069, 9.499, 5.901], [8.875, 4.607, 14.397], [3.935, 0.226, 16.967], [1.587, 3.6, 15.646], [3.952, 9.312, 20.592], [5.069, 7.564, 20.881], [6.434, 0.561, 22.354], [2.761, 8.938, 17.018], [3.95, 5.818, 20.593], [5.067, 0.563, 20.879], [3.736, 2.77, 12.795], [7.782, 2.598, 16.711], [7.733, 9.307, 21.982], [3.952, 2.315, 20.591], [0.399, 7.525, 18.607], [9.202, 5.81, 20.593], [6.478, 2.307, 20.395], [8.877, 0.557, 22.404], [5.835, 4.109, 18.667], [9.237, 9.461, 14.904], [2.484, 9.311, 21.986], [1.154, 5.665, 18.167], [3.628, 4.065, 22.405], [2.959, 9.176, 13.484], [6.269, 3.917, 14.389], [8.877, 4.056, 22.403], [5.067, 4.066, 20.879], [8.882, 7.559, 22.41], [7.729, 2.306, 21.98], [9.14, 0.948, 17.076], [1.236, 3.361, 13.656], [5.326, 9.245, 16.764], [2.481, 2.313, 21.981], [6.65, 6.074, 18.356], [1.185, 4.064, 22.355], [9.204, 9.307, 20.592], [1.119, 9.388, 18.125], [2.936, 6.301, 17.754], [10.321, 7.559, 20.884], [10.317, 4.058, 20.88], [1.232, 9.302, 20.402], [7.732, 5.808, 21.982], [9.103, 1.09, 14.997], [6.826, 9.34, 18.172], [3.633, 7.566, 22.412], [1.262, 2.331, 18.391], [9.0, 7.43, 14.619], [10.421, 0.61, 18.755], [5.174, 0.503, 18.696], [6.48, 9.305, 20.398], [6.44, 7.559, 22.355], [6.295, 2.239, 18.115], [7.859, 7.605, 18.347], [6.435, 4.062, 22.353], [2.481, 5.814, 21.985], [1.636, 7.1, 14.527], [1.228, 2.307, 20.397], [7.988, 9.736, 16.49], [10.392, 6.062, 14.31], [6.479, 5.809, 20.397], [2.299, 3.767, 17.619], [1.23, 5.807, 20.399], [0.346, 2.232, 16.604], [10.523, 4.042, 18.824], [3.628, 0.565, 22.404], [9.201, 2.306, 20.589], [5.271, 7.482, 18.713], [1.19, 7.558, 22.36], [1.186, 0.563, 22.354], [2.885, 0.79, 15.073], [8.014, 2.782, 14.597], [6.015, 6.225, 16.476], [10.318, 0.558, 20.88], [4.187, 7.416, 16.798], [4.915, 1.983, 16.612], [6.304, 1.241, 14.461], [6.743, 6.154, 14.348], [0.578, 5.262, 16.135], [9.984, 0.326, 11.716], [4.674, 2.685, 14.566], [3.451, 4.007, 15.261], [10.48, 9.769, 16.582], [7.697, 0.703, 18.508], [4.306, 7.279, 14.738]]}, "run_times": ["melt and quench of 2 cells with the learned potential PET-MAD, 64 runs (155 atoms): 3,767 to 5,596 s each on 4 vCPUs (AMD EPYC, Intel Xeon).", "r²SCAN relaxation, 128 runs (155 atoms): 109 to 782 s each on 16 vCPUs (AMD EPYC, Intel Xeon).", "HSE06 single point, 3 runs (155 atoms): 532 to 714 s each on 16 vCPUs (AMD EPYC, Intel Xeon)."]}